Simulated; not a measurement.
{"formula": "Cs2SO4", "space_group": "Pnma", "property": "point defect", "of": {"defect": "interstitial H"}, "method": {"name": "HSE06 supercell at one k-point, with the atoms held where r²SCAN left them after a search in PBEsol, and corrected for its size", "program": "VASP 6.6.1, with our DFT code for the band gap and the permittivities, and pydefect 0.10.1 for the correction"}, "notes": ["Charges from +1 to −1 were calculated, in a supercell of 56 atoms whose images lie 10.4 Å apart. There, at one mean-value k-point, away from Γ, VASP relaxed eleven defect structures with PBEsol, and then, with r²SCAN, the best at each charge that the defect held. A relaxation stops, often at its first step in the second functional, once it is predicted to gain under 4 meV more in the first or 8 meV in the second, and that gain is counted. One that runs out of steps may have up to 50 meV left. The size correction (after Kumagai and Oba) uses a static permittivity of 6.4 to 7.0 by axis.", "Only its likeliest places were calculated, so a lower one may have been missed. Only the nearest neighbours are listed, so longer bonds may be left out.", "The remaining notes are on the crystal's structure and ground state.", "The gap in r²SCAN is typically 20 to 30% too narrow, by our tests."], "caution": "Some of these results are doubtful; see the notes after them.", "values": {"host_band_gap_eV": 7.02, "stable_charges": [1, -1], "transition_levels": [{"charges": "+1/-1", "above_valence_band_eV": 4.19, "below_conduction_band_eV": 2.83}]}, "structure": {"cell": {"a": 8.279, "b": 6.259, "c": 10.962}, "sites": [["Cs", "4c", 0.0121, 0.25, 0.1982], ["Cs", "4c", 0.3264, 0.25, 0.9086], ["S", "4c", 0.2587, 0.25, 0.5828], ["O", "4c", 0.2026, 0.25, 0.4536], ["O", "4c", 0.4376, 0.25, 0.5881], ["O", "8d", 0.1949, 0.056, 0.6448]], "relaxed_in": "r²SCAN", "starting_structure": "a measured one from the Crystallography Open Database"}, "ground_state": {"method": "r²SCAN", "program": "our DFT code", "energy_above_hull_meV_per_atom": 0, "magnetic_order": "none"}, "notes_on_the_results": {"notes": ["VASP then ran HSE06 on four of the defect's structures and on the perfect cell, with the atoms held. Those are the states that were stable in r²SCAN or might become so, and the hybrid hasn't tested any other charge. The valence-band top is the perfect cell's highest level, moved by r²SCAN's step from its k-point to the true top, and the gap of 7.0 eV is HSE06's by our DFT code.", "As the Fermi level rises through the gap, the defect's charge goes from +1 to −1. (+1/−1) lies 4.19 eV above the valence-band top and 2.83 eV below the conduction-band bottom. It takes more than one electron at once (negative U), and there the charge 0 lies 1.02 eV higher.", "Counting from the valence-band top, the study from r²SCAN's energies, in the same gap, has (+1/−1) at 4.04 eV.", "At a charge of +1, it has 1 O at 1.08 Å, and one O atom has moved 1.0 Å towards it. At a charge of −1, it has 1 O at 0.97 Å, and one O atom has moved 1.3 Å towards it.", "At a charge of −1, HSE06 leaves a force of 0.9 eV/Å, net of any in the perfect cell, on an atom, so that state might gain up to some tenths of an eV by relaxing.", "In r²SCAN the lowest state at a charge of −1 came from the proton's own structure, and lies 1.18 eV below the best from the other starting structures.", "HSE06 often makes so wide a gap too narrow, by a few tenths of an eV or, in the widest, by over 2 eV, so levels may lie further from one edge or both than is given, and one just inside the true gap may be missed.", "The remaining notes are on the crystal's structure and ground state.", "Learned potentials relaxed some other structures of this formula and put them higher, and DFT didn't calculate them, so one may still be lower."], "on_the_method": {"known_error": "This sort of defect wasn't checked systematically, but donors' levels deeper than 0.1 eV were 0.3 eV from measured ones on average, and anion vacancies' 0.5 eV."}}, "run_times": {"this_property": ["Our DFT code, r²SCAN single point (28 atoms, 24 k-points): 21 s on 4 vCPUs (Intel Xeon).", "Our DFT code, HSE06 single point with band energies (28 atoms, 12 k-points, bands at 1 k-point): 99 s on 16 vCPUs (Intel Xeon).", "Our DFT code, r²SCAN single point with band energies (28 atoms, 54 k-points, bands at 4 k-points): 9 s on 16 vCPUs (AMD EPYC).", "Our DFT code, r²SCAN DFPT Γ-point phonons, permittivity and Born charges with their ground state (28 atoms, 24 k-points, further k-points of its own for the field's response): 76 s on 16 vCPUs (AMD EPYC).", "pydefect, finite-size charge corrections, 15 runs: 2 to 3 s each on 4 vCPUs, summing to 39 s.", "Its runs, timed or not, include those on the perfect crystal, and the semilocal search for the defect's structures."]}}